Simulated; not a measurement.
{"formula": "CsAuBr2Cl", "space_group": "I4/mmm", "property": "effective masses", "method": {"name": "r²SCAN+rVV10 without spin–orbit coupling or phonons, as the bare bands' conductivity masses, averaged over each edge's carriers at 300 K", "program": "The DFT code and BoltzTraP2 26.3.1", "known_error": "We have no test on the edges of a gap that may lie between d levels, whose masses depend strongly on the functional."}, "notes": ["A carrier's mass is the harmonic mean over directions.", "The distance to the next band is the least at one k-point, among the states within 0.1 eV of the edge.", "Spin–orbit coupling on its heavy atoms can change the masses markedly.", "Values are capped at 50 mₑ. A heavier mass is only rough, and the interpolation's noise can make it far too light.", "Coordinates of k are in the reciprocal axes of the conventional cell."], "caution": "Some of these results are doubtful; see the notes after them.", "structure": {"cell": {"a": 7.651, "c": 10.895}, "sites": [["Cs", "4d", 0, 0.5, 0.25], ["Au", "2a", 0, 0, 0], ["Au", "2b", 0, 0, 0.5], ["Br", "8h", 0.23, 0.23, 0], ["Cl", "4e", 0, 0, 0.2873]], "relaxed_in": "r²SCAN+rVV10", "starting_structure": "a calculated one, made by putting other elements into a structure from the Materials Project or the Crystallography Open Database and relaxing it with the learned potential PET-OMat"}, "values": {"electron_mass_mₑ": 0.17, "electron_masses_by_direction_mₑ": {"in the ab plane": 0.11, "along c": "over 50"}, "electron_density_of_states_mass_mₑ": 1.4, "effective_density_of_conduction_states_at_300_K_per_cm3": 4.2e+19, "conduction_bottom_at": "near k = (0.49, 0, 0.08)", "distance_to_the_next_conduction_band_eV": 2.71, "hole_mass_mₑ": 0.17, "hole_masses_by_direction_mₑ": {"in the ab plane": 0.12, "along c": 1.2}, "hole_density_of_states_mass_mₑ": 0.75, "effective_density_of_valence_states_at_300_K_per_cm3": 1.6e+19, "valence_top_at": "near k = (0.42, 0, 0.02)", "distance_to_the_next_valence_band_eV": 0.87}, "ground_state": {"method": "r²SCAN+rVV10", "program": "dft", "energy_above_hull_meV_per_atom": 0, "magnetic_order": "none"}, "notes_on_the_results": {"notes": ["Electrons, whose edge lies at a point near k = (0.49, 0, 0.08): 0.11 mₑ in the ab plane and 400 along c, with a harmonic mean of 0.17. Their density-of-states mass, with all bands and valleys, is 1.41 mₑ. At the edge's own wavevector, the next band lies 3.11 eV higher. Among the states within 0.1 eV of the edge, that vertical distance falls to about 2.71 eV.", "The gap of these bands, 0.43 eV, is well under HSE06's with spin–orbit coupling, 0.73, so a light band's mass is probably too light.", "The remaining notes are on the crystal's structure and ground state.", "In r²SCAN+rVV10, a gap as narrow as this crystal's is often half the real one, or less."]}, "run_times": {"this_property": ["r²SCAN+rVV10 single point with band energies, 2 runs (10 atoms, 75 k-points): 12 s (bands at 2 k-points) and 16 s (bands at 27 k-points) on 4 vCPUs (Intel Xeon).", "r²SCAN+rVV10 single point with band energies, 5 runs (10 atoms, 75 k-points): from 10 s (bands at 259 k-points) to 24 s (bands at 255 k-points) on 16 vCPUs, summing to 73 s.", "BoltzTraP2, band interpolation and Boltzmann transport (10 atoms, 2 bands, 640 irreducible k-points): 14 s on 4 vCPUs (AMD EPYC).", "Together these used 22 vCPU-minutes."]}}